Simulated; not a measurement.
{"material": "amorphous Hf₅₂Si₃₉Nb₉ oxide", "family": "amorphous high-κ oxides", "design": {"base": "Hf", "second": "Nb", "second_percent": 9, "third": "Si", "third_percent": 39, "fourth": null, "fourth_percent": 0, "nitrogen": 0}, "nominal_atomic_percent": {"Hf": 17.08, "Nb": 2.96, "O": 67.16, "Si": 12.81}, "method": "One cell of this glass, which learned potentials quenched from the melt and DFT then relaxed. One cell's values scatter about the glass's. Springs kept the hot anions from pairing. So fast a quench leaves more disorder than a real glass has, and the composition may really crystallise or unmix. VASP then calculated the cells in r²SCAN+rVV10 at one k-point, without spin. A cell counts as relaxed if no force is over 0.15 eV/Å. A learned potential proposes how the ions follow a strain or a field, and directions in which it slides are pinned. That can leave one cell's modulus a fifth too high. The moduli are Voigt's averages, an upper bound. Neighbours are counted within 1.32 times the cation's usual distance to its three nearest anions, and their means are over the cations. The mean bond length averages each kind of bond's median. The formation energy is from the elements' crystals and molecules, whose runs had their own cutoff and k-meshes, with no correction. The electrons' responses are plain r²SCAN's. The spectrum is of independent electrons on a finer mesh, with the empty bands raised by HSE06's shift. Tauc's line is fitted where α is 30,000 to 200,000 per cm, and no gap is given where it ends well below the cells' lowest transitions. The index is at 633 nm, from ε∞ in a finite field, with that spectrum's dispersion.", "check_against_measurements": {"summary": "Against measurements on dense films and bulk glasses of oxides and oxynitrides, this method's mean error, and its root-mean-square error in a change, were: density 1% low and 5% (45 cases); Young's modulus 18% low and 21% (29 cases); index 1% high and 3% (34 cases); dielectric constant κ 3% low and 37% (76 cases); Tauc gap 13% low and 23% (31 cases, and 1 with no value). Over amorphous materials of all sorts, they were 1% high and 2% for 50 bond lengths, and 1% high and 13% for 53 coordination numbers. No formation energy or thermal conductivity was compared.", "properties": {"density": {"bar": "met", "least_change_taken_as_resolved": "12%"}, "Young's modulus": {"bar": "missed, with an error in a change of 21% (23% among films), against a bar of 11% and 64% for predicting no change", "least_change_taken_as_resolved": "26%"}, "refractive index": {"bar": "missed, with an error in a change of 4.1% among films, against a bar of 3.5% and 19% for predicting no change", "least_change_taken_as_resolved": "7%"}, "dielectric constant κ": {"bar": "missed, with an error in a change of 37% (45% among films), against a bar of 15% and 90% for predicting no change", "least_change_taken_as_resolved": "57%"}, "Tauc gap": {"bar": "missed, with an error in a change of 23%, against a bar of 9% and 39% for predicting no change", "least_change_taken_as_resolved": "26%"}, "mean bond length": {"bar": "missed, with an error in a change of 2.7% among films, against a bar of 2% and 22% for predicting no change", "least_change_taken_as_resolved": "4%"}, "mean coordination number": {"bar": "missed, with an error in a change of 13% (15% among films), against a bar of 10% and 69% for predicting no change", "least_change_taken_as_resolved": "17%"}}}, "atoms_in_the_cell": {"Hf": 17, "Nb": 2, "O": 65, "Si": 13}, "density_g_per_cm3": 5.814, "youngs_modulus_gpa": 78.93, "mean_coordination": 5.0, "mean_bond_length_angstrom": 1.92, "formation_energy_ev_per_atom": -3.302, "static_dielectric_constant": 10.936, "refractive_index": 1.811, "tauc_gap_ev": 5.065, "bulk_modulus_gpa": 56.558, "shear_modulus_gpa": 31.138, "electronic_dielectric_constant": 3.202, "hse06_gap_between_levels_at_gamma_ev": 4.563, "failures": [], "structure_from_the_learned_potential": {"cubic_cell_side_angstrom": 11.048, "positions_angstrom": {"Hf": [[6.018, 1.403, 8.397], [10.65, 3.25, 10.511], [10.07, 5.35, 4.028], [0.472, 3.75, 6.839], [9.954, 0.596, 5.538], [3.252, 2.335, 10.151], [9.123, 10.765, 9.312], [0.951, 1.083, 2.692], [3.5, 5.538, 10.768], [6.349, 7.293, 0.183], [7.111, 8.139, 7.907], [0.698, 9.23, 4.148], [3.234, 8.744, 1.361], [8.074, 3.124, 5.678], [6.368, 4.546, 8.767], [9.658, 6.006, 7.734], [2.394, 4.493, 4.254]], "Nb": [[10.336, 9.769, 0.835], [4.061, 2.321, 2.167]], "O": [[10.58, 9.472, 10.041], [10.648, 0.064, 7.526], [1.461, 3.125, 10.322], [9.876, 9.641, 5.275], [0.645, 5.529, 2.693], [5.603, 8.628, 6.773], [8.094, 1.198, 5.338], [3.707, 3.78, 0.555], [10.189, 4.981, 0.254], [9.161, 3.547, 3.633], [5.741, 2.246, 1.274], [1.395, 8.508, 5.893], [10.088, 2.473, 6.28], [0.738, 0.213, 4.588], [3.001, 6.752, 7.175], [8.305, 2.486, 1.392], [10.839, 2.616, 1.541], [10.377, 9.382, 2.716], [4.604, 9.498, 2.555], [8.814, 10.632, 0.388], [0.536, 6.027, 6.808], [5.069, 5.114, 7.33], [4.319, 0.571, 9.523], [10.39, 4.187, 8.528], [2.256, 2.657, 3.085], [6.552, 4.545, 1.882], [7.215, 3.708, 10.451], [10.534, 7.419, 0.957], [10.475, 1.402, 9.56], [9.982, 1.167, 3.312], [3.968, 9.989, 5.173], [3.472, 9.757, 7.846], [3.12, 9.465, 10.58], [10.4, 7.342, 4.545], [3.116, 1.332, 0.924], [8.52, 6.129, 3.093], [1.604, 8.005, 2.405], [8.137, 6.564, 0.005], [8.898, 7.626, 6.712], [4.903, 2.967, 9.132], [1.846, 0.312, 9.277], [7.056, 3.012, 7.464], [7.516, 0.892, 9.43], [5.413, 0.236, 6.941], [0.627, 0.014, 1.047], [6.597, 3.797, 4.521], [9.27, 4.908, 5.923], [1.351, 2.179, 7.695], [2.955, 4.869, 8.955], [6.4, 8.484, 9.719], [2.697, 4.235, 6.317], [7.638, 6.039, 8.236], [7.76, 8.198, 4.462], [5.989, 6.294, 3.72], [1.841, 6.399, 0.426], [8.162, 9.745, 7.968], [2.35, 10.354, 3.036], [0.572, 4.018, 4.801], [4.407, 0.958, 3.442], [10.136, 6.875, 9.415], [2.262, 6.376, 4.719], [4.332, 4.172, 3.284], [6.926, 8.003, 1.94], [5.405, 5.776, 10.123], [4.313, 7.175, 0.878]], "Si": [[6.969, 3.28, 0.917], [3.212, 10.43, 9.289], [3.492, 5.222, 7.441], [0.589, 0.967, 8.444], [9.488, 2.478, 2.479], [1.752, 6.981, 6.164], [0.854, 6.74, 1.645], [7.306, 7.193, 3.258], [9.705, 6.453, 10.896], [5.927, 4.71, 3.401], [3.904, 10.469, 3.642], [4.626, 9.903, 6.671], [9.18, 8.197, 5.228]]}}, "structure_relaxed_by_dft": {"cubic_cell_side_angstrom": 10.972, "positions_angstrom": {"Hf": [[5.906, 1.415, 8.309], [10.423, 3.212, 10.458], [10.029, 5.271, 4.024], [0.53, 3.669, 6.842], [9.867, 0.577, 5.466], [3.118, 2.544, 9.891], [8.888, 10.718, 9.307], [0.941, 1.026, 2.611], [3.499, 5.624, 10.654], [6.329, 7.347, 0.175], [7.102, 8.148, 7.8], [0.778, 9.161, 4.157], [3.184, 8.757, 1.318], [8.026, 3.107, 5.638], [6.402, 4.541, 8.71], [9.642, 5.954, 7.736], [2.356, 4.461, 4.146]], "Nb": [[10.14, 9.688, 0.907], [3.981, 2.358, 2.004]], "O": [[10.048, 9.219, 10.03], [10.418, 0.091, 7.467], [1.31, 3.19, 10.343], [9.905, 9.555, 5.261], [0.773, 5.44, 2.715], [5.579, 8.536, 6.656], [8.017, 1.197, 5.264], [3.621, 3.893, 0.522], [10.021, 4.888, 0.428], [9.115, 3.474, 3.631], [5.656, 2.305, 1.116], [1.428, 8.433, 5.922], [10.064, 2.439, 6.235], [0.787, 0.23, 4.545], [2.997, 6.629, 7.248], [8.204, 2.436, 1.411], [10.737, 2.501, 1.531], [10.319, 9.305, 2.765], [4.634, 9.481, 2.424], [8.758, 10.783, 0.559], [0.572, 5.918, 6.799], [5.083, 5.023, 7.255], [3.99, 0.74, 9.218], [10.27, 4.084, 8.47], [2.213, 2.616, 3.012], [6.528, 4.551, 1.853], [7.334, 3.748, 10.367], [10.466, 7.328, 1.067], [10.32, 1.319, 9.566], [9.89, 1.067, 3.286], [3.965, 9.921, 5.042], [3.46, 9.64, 7.71], [3.245, 9.419, 10.443], [10.399, 7.242, 4.547], [3.031, 1.422, 0.744], [8.498, 6.082, 3.077], [1.641, 7.945, 2.481], [8.104, 6.599, 10.938], [8.961, 7.631, 6.755], [4.961, 3.021, 9.133], [1.551, 10.85, 9.132], [7.06, 2.968, 7.448], [7.233, 0.834, 9.525], [5.372, 0.241, 6.829], [0.664, 10.824, 0.986], [6.547, 3.809, 4.504], [9.21, 4.89, 5.895], [1.392, 2.106, 7.869], [2.96, 4.642, 8.892], [6.458, 8.545, 9.635], [2.698, 4.114, 6.272], [7.635, 6.057, 8.183], [7.766, 8.116, 4.5], [5.953, 6.295, 3.687], [1.847, 6.477, 0.415], [8.009, 9.843, 7.779], [2.381, 10.302, 2.941], [0.581, 3.966, 4.81], [4.412, 1.017, 3.305], [10.254, 6.66, 9.443], [2.335, 6.311, 4.757], [4.29, 4.173, 3.218], [6.972, 8.013, 1.942], [5.405, 5.817, 10.016], [4.314, 7.179, 0.88]], "Si": [[6.938, 3.293, 0.88], [3.089, 10.336, 9.119], [3.505, 5.081, 7.376], [0.488, 0.856, 8.431], [9.392, 2.384, 2.477], [1.789, 6.903, 6.186], [0.899, 6.702, 1.695], [7.297, 7.16, 3.254], [9.667, 6.373, 10.907], [5.877, 4.708, 3.366], [3.95, 10.451, 3.527], [4.608, 9.823, 6.549], [9.201, 8.123, 5.236]]}}, "run_times": ["melt and quench on the learned potential PET-MAD-S 1.6 (with VASP's single points, to correct its pressure), 6 runs (97 to 101 atoms): 4,630 to 7,838 s each on 4 vCPUs (AMD EPYC, Intel Xeon).", "r²SCAN+rVV10 relaxation in VASP, 6 runs (97 to 101 atoms): 408 to 1,098 s each on 16 vCPUs (AMD EPYC, Intel Xeon).", "r²SCAN response to a field in VASP, 4 runs (97 to 101 atoms): 1,127 to 2,986 s each on 16 vCPUs (AMD EPYC, Intel Xeon).", "r²SCAN response to a field in VASP (again, by damped steps, as the Born charges had missed their sum rule), 2 runs (97 to 98 atoms): 3,196 to 4,072 s each on 16 vCPUs (AMD EPYC).", "r²SCAN+rVV10 force constants in VASP, 4 runs (97 to 101 atoms): 664 to 1,348 s each on 16 vCPUs (AMD EPYC).", "r²SCAN+rVV10 elastic constants in VASP, 6 runs (97 to 101 atoms): 755 to 2,467 s each on 16 vCPUs (AMD EPYC, Intel Xeon).", "HSE06 levels in VASP, 4 runs (97 to 101 atoms): 130 to 296 s each on 16 vCPUs (AMD EPYC, Intel Xeon).", "r²SCAN optical spectrum in VASP, 4 runs (97 to 101 atoms): 634 to 1,210 s each on 16 vCPUs (AMD EPYC, Intel Xeon)."]}